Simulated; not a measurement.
{"formula": "SrAu2GaSn", "space_group": "P4/nmm", "property": "electric field gradients and quadrupole couplings", "method": {"name": "r²SCAN", "program": "dft", "known_error": "These runs use's own PAW data, which differ from the ground state's."}, "notes": ["The gradients are for atoms at rest. Vzz is the tensor's principal value of largest size. A coupling is the size of eQVzz/h, for the isotope's tabulated quadrupole moment Q (Stone, IAEA, INDC(NDS)-0833, 2021). A site's number counts its element's sites in the structure's order.", "Spin–orbit coupling is left out, which can move the gradients at and beside Au and Sn. In our tests it moved some heavy elements' by next to nothing, and Bi's in Bi₂Se₃ by over half."], "caution": "Some of these results are doubtful; see the notes after them.", "values": {"sites": {"Sr": {"Vzz_1e21_V_per_m2": 1.31, "asymmetry": 0.0, "isotope": "87Sr", "quadrupole_coupling_size_MHz": 9.66, "highest_NQR_line_MHz": 1.61}, "Au1": {"Vzz_1e21_V_per_m2": 13.2, "asymmetry": 0.0, "Vzz_axis": "along c", "isotope": "197Au", "quadrupole_coupling_size_MHz": 174, "highest_NQR_line_MHz": 87.0}, "Au2": {"Vzz_1e21_V_per_m2": -7.7, "asymmetry": 0.0, "Vzz_axis": "along c (towards a neighbouring Ga)", "isotope": "197Au", "quadrupole_coupling_size_MHz": 102, "highest_NQR_line_MHz": 50.9}, "Ga": {"Vzz_1e21_V_per_m2": -2.52, "asymmetry": 0.0, "isotope": "69Ga", "quadrupole_coupling_size_MHz": 10.4, "highest_NQR_line_MHz": 5.21}, "Sn": {"Vzz_1e21_V_per_m2": -13.6, "asymmetry": 0.0}}}, "structure": {"origin_choice": 2, "cell": {"a": 4.631, "c": 10.816}, "sites": [["Sr", "2c", 0.25, 0.25, 0.2364], ["Au", "2a", 0.75, 0.25, 0], ["Au", "2c", 0.25, 0.25, 0.6547], ["Ga", "2c", 0.25, 0.25, 0.8878], ["Sn", "2b", 0.75, 0.25, 0.5]], "relaxed_in": "r²SCAN", "starting_structure": "a calculated one from the Open Quantum Materials Database"}, "ground_state": {"method": "r²SCAN", "program": "dft", "energy_above_hull_meV_per_atom": 0, "magnetic_order": "none"}, "notes_on_the_results": {"notes": ["At Au2, a coarser mesh of k-points changes the gradient by 6%.", "By Löwdin's projections in the DFT code, Au1's d orbitals hold 9.61 electrons, and dxy + dx²−y² − (dxz + dyz)/2 − dz² is −0.02, with z along the axis of Vzz; Au2's d orbitals hold 9.62 electrons, and dxy + dx²−y² − (dxz + dyz)/2 − dz² is +0.02, with z along the axis of Vzz. These counts move charge from anions to cations, so they compare only between sites with like neighbours, and to about 0.03 electron. A positive imbalance makes Vzz more positive, but uneven p orbitals, which aren't counted, often outweigh it.", "The gradient at Au1 and Au2 is less sure than the known error says. Those of linear gold(I) were 11 to 38% too small, and those of square-planar gold(III) up to 1.9 mm/s off, most of all where the measured one is near zero.", "At Sr, Ga and Sn, a coarser mesh of k-points may change the gradient by up to a quarter, or by 0.04 × 10²¹ V/m² where it is small."]}, "run_times": {"this_property": ["r²SCAN single point with electric field gradients (10 atoms, 1,690 k-points): 2.1 min on 4 vCPUs (Intel Xeon).", "r²SCAN single point with electric field gradients on a coarser k-mesh as a check (10 atoms, 784 k-points): 36 s on 4 vCPUs (Intel Xeon).", "r²SCAN single point (10 atoms, 384 k-points): 29 s on 4 vCPUs (AMD EPYC).", "Together these used 13 vCPU-minutes."]}}